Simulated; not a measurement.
{"formula": "Sr2YPdO6", "space_group": "P2_1/c", "property": "orbital make-up of the electronic states", "method": {"name": "r²SCAN, with Löwdin's projections of the states", "program": "our DFT code", "known_error": "In our tests on 61 crystals, our DFT code and VASP agreed within 0.05 eV on a centre and 1 point on a share nine times in ten, but another choice of orbitals often changes a share by 10 to 60% of itself, and typically moves a centre by 0.1 eV, or by 0.3 for an early metal's d and 0.7 for a metal's p."}, "notes": ["Our DFT code projects the states on free atoms' orbitals, made orthogonal by Löwdin's method, and our own script averages over energy, so counts and shares are approximate.", "A shell's centre is the mean energy of the middle 80% of its filled states, over all its element's atoms, and its marks are the means around their 10% and 90% points. Its count includes its share of the bonds, so a formally empty shell has one too.", "What a shell has below the lowest energy that is counted, as in the 2s bands of N, O and F, is left out, so its count can be short.", "Energies are from the Fermi level, and states are counted down to −12 eV. A shell may have gaps between its marks, so its centre is a mean and needn't be a level. Weight in a distant band can pull a mark far out, and the centre too.", "Densities of states are of both spins, and are converged to about 5%, except beside narrow peaks and in dips. Those at the Fermi level are averaged over about 0.1 eV, so beside a steep edge they take in its tail.", "The rest of the states lies in shells that aren't named, such as most elements' outer s, or in no orbital, as between the atoms. Most metals' empty p shells aren't projected on, so their neighbours' counts and shares take in part of that weight.", "The empty d shell of Sr is projected on for the shares, and not for the counts.", "The d shells of Sr and Y are wide enough to take in part of the neighbours' states, so their weight in the filled states and at the Fermi level can be too high.", "The remaining notes are on the crystal's structure and ground state.", "Without a U, r²SCAN can turn an insulating oxide or halide with moments into a metal.", "r²SCAN can give a metal moments that are too large, or that the real one lacks, and can choose the wrong order."], "structure": {"cell": {"a": 5.773, "b": 5.802, "c": 9.964, "beta": 124.94}, "sites": [["Sr", "4e", 0.2588, 0.0345, 0.751], ["Y", "2a", 0, 0, 0], ["Pd", "2d", 0.5, 0, 0.5], ["O", "4e", 0.1941, 0.0158, 0.2647], ["O", "4e", 0.2668, 0.7018, 0.0373], ["O", "4e", 0.3399, 0.2278, 0.0381]], "relaxed_in": "r²SCAN", "starting_structure": "a calculated one from the Alexandria database"}, "values": {"filled_shells": {"Y 4d": {"electrons_per_atom": 1.3, "centre_eV": -2.4, "lower_mark_eV": -5.0, "upper_mark_eV": -1.1}, "Pd 4d": {"electrons_per_atom": 7.6, "centre_eV": -4.23, "lower_mark_eV": -5.5, "upper_mark_eV": -0.5}, "O 2p": {"electrons_per_atom": 5.0, "centre_eV": -1.87, "lower_mark_eV": -4.6, "upper_mark_eV": -0.5}}, "states_at_the_fermi_level_per_eV_per_atom": 0.53, "mean_states_per_eV_per_atom_in_ranges_from_the_fermi_level": {"−1.5 to 0 eV": 1.13, "−0.3 to 0 eV": 0.7, "0 to 0.3 eV": 0.33, "0 to 1.5 eV": 0.066}, "shares_at_the_fermi_level_percent": {"O 2p": 66, "Pd 4d": 28, "Sr 4d": 3, "the rest": 3}, "states_at_the_fermi_level_per_eV_per_atom_of_its_element": {"Sr 4d": 0.079, "Y 4d": 0.025, "Pd 4d": 1.49, "O 2p": 0.58}}, "ground_state": {"method": "r²SCAN", "program": "our DFT code", "energy_above_hull_meV_per_atom": 56, "magnetic_order": "ferromagnetic"}, "notes_on_the_results": {"notes": ["Within 1.5 eV of the Fermi level the density of states, per eV and atom and averaged over about 0.1 eV, is highest (1.34) at −0.95 eV. It stays above half of that from −2.08 to −0.18 eV, which reaches beyond those 1.5 eV. Within 1.5 eV of the Fermi level it is lowest (0.000) at +1.20 eV."]}, "run_times": {"this_property": ["Our DFT code, r²SCAN single point with density of states, 2 runs (20 atoms, 180 k-points, 1,152-point k-mesh for the density of states, spin-polarised): 2.5 to 2.6 min each on 16 vCPUs (AMD EPYC).", "Of these, the runs added for the analysis of the shells (methods run: r²SCAN) used 41 vCPU-minutes.", "Of these, the runs added for the analysis of the Fermi level (methods run: r²SCAN) used 41 vCPU-minutes.", "A calculation may also rest on runs that weren't added for it."]}}